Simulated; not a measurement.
{"material": "amorphous La₀.₆Ga₀.₄O₁.₅ on 4H-SiC", "family": "amorphous insulators on GaN and silicon carbide", "design": {"channel": "4H-SiC", "host": "La", "guest": "Ga", "share": 0.4, "nitrogen": 0}, "what": "one periodic stack of amorphous La₀.₆Ga₀.₄O₁.₅ and 4H-SiC(0001), with two interfaces", "formula": "Ga15La23C120H24O69Si120", "method": "Quenched from the melt with the learned potential PET-MAD, and partly relaxed in r²SCAN with the channel's inner planes held. The barriers use this stack's line-up, HSE06 edges for the channel, and dielectric-dependent PBE0 edges for the vibrating glass. The channel is two mirrored halves, whose backs are capped with hydrogen and face each other across a gap.", "check_against_measurements": {"summary": "Barriers for holes were compared with 18 photoemission values from three groups, mostly of simple oxides on GaN. A change of insulator within one group's values was 0.63 eV off, against 1.03 eV for predicting no change, but among the metal oxides alone it was hardly better than predicting no change. Barriers for electrons failed the same check (1.6 eV off, no better than no change), and oxynitrides, the interface's own dipole and the other properties are unchecked.", "properties": {"barrier for holes": {"bar": "missed, with an error in a change of 0.63 eV, where 0.5 was allowed and predicting no change gives 1.03", "least_change_taken_as_resolved": "0.65 eV"}}, "failed": {"barrier for electrons": "an error in a change of 1.63 eV, against a bar of 0.50 and 1.60 for predicting no change"}}, "known_limit": "Against 12 measured cases on GaN and SiC, ten of this method's conduction edges were within about 0.8 eV, as often high as low. MgO's was about 3 eV too low, and that of an oxide of Al and Ti 1.5 eV too high. So a change in the barrier for electrons between insulators was no better than predicting none.", "caveats": ["By our own rule, a cell is partly crystallised if its cations' strongest Bragg peak is over half a perfect crystal's. Glassy ones have 0.15 to 0.4 of it, and some lie between.", "The hybrid's gaps of these glasses can miss those of real films by about 2 eV either way. Silica's is 9.9 eV against a measured 8.9 (Afanas'ev and Stesmans, 2000), and MgO's barriers on GaN are 2.3 eV for holes and 0.1 for electrons, against a measured 1.2 and 2.8 (Supardan and colleagues, 2019)."], "quench_ps": 13.8, "partly_crystallised": false, "strongest_bragg_peak_of_the_cations": 0.257, "barriers_ev": {"electrons": 0.041, "holes": 2.181}, "r2scan_gap_at_one_k_point_ev": 2.716, "largest_force_left_ev_angstrom": 0.077, "structure_from_learned_potential": {"lattice_angstrom": [[9.228, 5.328, 0.0], [-9.228, 5.328, 0.0], [0.0, 0.0, 45.294]], "sites_fractional": [["Si", 0.0009, 0.506, 0.6079], ["Si", 0.1654, 0.8414, 0.6051], ["Si", 0.9996, 0.0027, 0.604], ["Si", 0.1696, 0.3348, 0.6068], ["Si", 0.3319, 0.6684, 0.6065], ["Si", 0.3363, 0.1706, 0.6043], ["Si", 0.5, 0.5039, 0.6021], ["Si", 0.6659, 0.8379, 0.6042], ["Si", 0.4955, 0.9996, 0.6053], ["Si", 0.6689, 0.3357, 0.6052], ["Si", 0.8326, 0.672, 0.6049], ["Si", 0.8334, 0.1707, 0.6069], ["C", 0.1663, 0.6711, 0.5928], ["C", 0.3332, 0.0039, 0.5907], ["C", 0.1679, 0.1687, 0.5916], ["C", 0.3315, 0.5023, 0.5913], ["C", 0.498, 0.834, 0.5915], ["C", 0.5026, 0.3362, 0.5906], ["C", 0.6673, 0.6715, 0.5905], ["C", 0.8332, 0.0045, 0.5914], ["C", 0.6661, 0.1679, 0.5921], ["C", 0.8344, 0.5041, 0.5925], ["C", 0.9976, 0.8356, 0.5905], ["C", 0.0018, 0.3379, 0.5933], ["Si", 0.1664, 0.667, 0.5503], ["Si", 0.3333, 0.0006, 0.5493], ["Si", 0.1668, 0.167, 0.5495], ["Si", 0.3322, 0.5004, 0.5495], ["Si", 0.4993, 0.8331, 0.5496], ["Si", 0.5005, 0.3332, 0.549], ["Si", 0.6672, 0.6678, 0.5489], ["Si", 0.8332, 0.0011, 0.5495], ["Si", 0.6667, 0.1668, 0.5499], ["Si", 0.8339, 0.5007, 0.5499], ["Si", 0.9995, 0.8334, 0.5491], ["Si", 0.0004, 0.3344, 0.5505], ["C", 0.1667, 0.5, 0.5357], ["C", 0.3333, 0.8333, 0.5357], ["C", 0.1667, 1.0, 0.5357], ["C", 0.3333, 0.3333, 0.5357], ["C", 0.5, 0.6667, 0.5357], ["C", 0.5, 0.1667, 0.5357], ["C", 0.6667, 0.5, 0.5357], ["C", 0.8333, 0.8333, 0.5357], ["C", 0.6667, 1.0, 0.5357], ["C", 0.8333, 0.3333, 0.5357], ["C", 0.0, 0.6667, 0.5357], ["C", 0.0, 0.1667, 0.5357], ["Si", 0.1667, 0.5, 0.4938], ["Si", 0.3333, 0.8333, 0.4938], ["Si", 0.1667, 1.0, 0.4938], ["Si", 0.3333, 0.3333, 0.4938], ["Si", 0.5, 0.6667, 0.4938], ["Si", 0.5, 0.1667, 0.4938], ["Si", 0.6667, 0.5, 0.4938], ["Si", 0.8333, 0.8333, 0.4938], ["Si", 0.6667, 1.0, 0.4938], ["Si", 0.8333, 0.3333, 0.4938], ["Si", 0.0, 0.6667, 0.4938], ["Si", 0.0, 0.1667, 0.4938], ["C", 0.1667, 0.6667, 0.4799], ["C", 0.3333, 0.0, 0.4799], ["C", 0.1667, 0.1667, 0.4799], ["C", 0.3333, 0.5, 0.4799], ["C", 0.5, 0.8333, 0.4799], ["C", 0.5, 0.3333, 0.4799], ["C", 0.6667, 0.6667, 0.4799], ["C", 0.8333, 0.0, 0.4799], ["C", 0.6667, 0.1667, 0.4799], ["C", 0.8333, 0.5, 0.4799], ["C", 0.0, 0.8333, 0.4799], ["C", 0.0, 0.3333, 0.4799], ["Si", 0.1667, 0.6667, 0.4382], ["Si", 0.3333, 0.0, 0.4382], ["Si", 0.1667, 0.1667, 0.4382], ["Si", 0.3333, 0.5, 0.4382], ["Si", 0.5, 0.8333, 0.4382], ["Si", 0.5, 0.3333, 0.4382], ["Si", 0.6667, 0.6667, 0.4382], ["Si", 0.8333, 0.0, 0.4382], ["Si", 0.6667, 0.1667, 0.4382], ["Si", 0.8333, 0.5, 0.4382], ["Si", 0.0, 0.8333, 0.4382], ["Si", 0.0, 0.3333, 0.4382], ["C", 1.0, 0.5, 0.4245], ["C", 0.1667, 0.8333, 0.4245], ["C", 0.0, 0.0, 0.4245], ["C", 0.1667, 0.3333, 0.4245], ["C", 0.3333, 0.6667, 0.4245], ["C", 0.3333, 0.1667, 0.4245], ["C", 0.5, 0.5, 0.4245], ["C", 0.6667, 0.8333, 0.4245], ["C", 0.5, 1.0, 0.4245], ["C", 0.6667, 0.3333, 0.4245], ["C", 0.8333, 0.6667, 0.4245], ["C", 0.8333, 0.1667, 0.4245], ["Si", 1.0, 0.5, 0.3827], ["Si", 0.1667, 0.8333, 0.3827], ["Si", 0.0, 0.0, 0.3827], ["Si", 0.1667, 0.3333, 0.3827], ["Si", 0.3333, 0.6667, 0.3827], ["Si", 0.3333, 0.1667, 0.3827], ["Si", 0.5, 0.5, 0.3827], ["Si", 0.6667, 0.8333, 0.3827], ["Si", 0.5, 1.0, 0.3827], ["Si", 0.6667, 0.3333, 0.3827], ["Si", 0.8333, 0.6667, 0.3827], ["Si", 0.8333, 0.1667, 0.3827], ["C", 0.1667, 0.6667, 0.3687], ["C", 0.3333, 0.0, 0.3687], ["C", 0.1667, 0.1667, 0.3687], ["C", 0.3333, 0.5, 0.3687], ["C", 0.5, 0.8333, 0.3687], ["C", 0.5, 0.3333, 0.3687], ["C", 0.6667, 0.6667, 0.3687], ["C", 0.8333, 0.0, 0.3687], ["C", 0.6667, 0.1667, 0.3687], ["C", 0.8333, 0.5, 0.3687], ["C", 0.0, 0.8333, 0.3687], ["C", 0.0, 0.3333, 0.3687], ["H", 0.1667, 0.6667, 0.3451], ["H", 0.3333, 0.0, 0.3451], ["H", 0.1667, 0.1667, 0.3451], ["H", 0.3333, 0.5, 0.3451], ["H", 0.5, 0.8333, 0.3451], ["H", 0.5, 0.3333, 0.3451], ["H", 0.6667, 0.6667, 0.3451], ["H", 0.8333, 0.0, 0.3451], ["H", 0.6667, 0.1667, 0.3451], ["H", 0.8333, 0.5, 0.3451], ["H", 0.0, 0.8333, 0.3451], ["H", 0.0, 0.3333, 0.3451], ["Si", 0.0014, 0.4984, 0.0019], ["Si", 0.1669, 0.8333, 0.9984], ["Si", 0.9997, 0.9997, 0.9984], ["Si", 0.1691, 0.3327, 0.0007], ["Si", 0.3357, 0.6676, 0.9993], ["Si", 0.3383, 0.1718, 0.0009], ["Si", 0.5037, 0.4995, 0.0002], ["Si", 0.6666, 0.8329, 0.0013], ["Si", 0.4996, 0.003, 0.0002], ["Si", 0.6665, 0.3347, 0.0004], ["Si", 0.8362, 0.6692, 0.9998], ["Si", 0.8296, 0.1636, 0.0011], ["C", 0.1688, 0.6674, 0.0133], ["C", 0.3325, 0.0002, 0.0134], ["C", 0.1666, 0.1658, 0.0135], ["C", 0.3357, 0.5008, 0.0131], ["C", 0.4996, 0.8346, 0.0139], ["C", 0.5033, 0.3359, 0.0152], ["C", 0.6688, 0.6671, 0.014], ["C", 0.834, 0.9994, 0.0138], ["C", 0.6659, 0.1679, 0.014], ["C", 0.8349, 0.5014, 0.0138], ["C", 0.0015, 0.8347, 0.0131], ["C", 0.0002, 0.3305, 0.0144], ["Si", 0.1674, 0.6674, 0.0554], ["Si", 0.3329, 0.9997, 0.0553], ["Si", 0.1662, 0.1661, 0.0554], ["Si", 0.3338, 0.5002, 0.0554], ["Si", 0.4995, 0.8335, 0.0557], ["Si", 0.5007, 0.3338, 0.0561], ["Si", 0.6672, 0.6666, 0.0557], ["Si", 0.8338, 0.9999, 0.0557], ["Si", 0.6662, 0.1669, 0.0558], ["Si", 0.8333, 0.5005, 0.0557], ["Si", 0.0004, 0.8338, 0.0552], ["Si", 0.0001, 0.3326, 0.056], ["C", 0.1667, 0.5, 0.0694], ["C", 0.3333, 0.8333, 0.0694], ["C", 0.1667, 1.0, 0.0694], ["C", 0.3333, 0.3333, 0.0694], ["C", 0.5, 0.6667, 0.0694], ["C", 0.5, 0.1667, 0.0694], ["C", 0.6667, 0.5, 0.0694], ["C", 0.8333, 0.8333, 0.0694], ["C", 0.6667, 1.0, 0.0694], ["C", 0.8333, 0.3333, 0.0694], ["C", 0.0, 0.6667, 0.0694], ["C", 0.0, 0.1667, 0.0694], ["Si", 0.1667, 0.5, 0.1112], ["Si", 0.3333, 0.8333, 0.1112], ["Si", 0.1667, 1.0, 0.1112], ["Si", 0.3333, 0.3333, 0.1112], ["Si", 0.5, 0.6667, 0.1112], ["Si", 0.5, 0.1667, 0.1112], ["Si", 0.6667, 0.5, 0.1112], ["Si", 0.8333, 0.8333, 0.1112], ["Si", 0.6667, 1.0, 0.1112], ["Si", 0.8333, 0.3333, 0.1112], ["Si", 0.0, 0.6667, 0.1112], ["Si", 0.0, 0.1667, 0.1112], ["C", 0.1667, 0.6667, 0.1251], ["C", 0.3333, 0.0, 0.1251], ["C", 0.1667, 0.1667, 0.1251], ["C", 0.3333, 0.5, 0.1251], ["C", 0.5, 0.8333, 0.1251], ["C", 0.5, 0.3333, 0.1251], ["C", 0.6667, 0.6667, 0.1251], ["C", 0.8333, 0.0, 0.1251], ["C", 0.6667, 0.1667, 0.1251], ["C", 0.8333, 0.5, 0.1251], ["C", 0.0, 0.8333, 0.1251], ["C", 0.0, 0.3333, 0.1251], ["Si", 0.1667, 0.6667, 0.1668], ["Si", 0.3333, 0.0, 0.1668], ["Si", 0.1667, 0.1667, 0.1668], ["Si", 0.3333, 0.5, 0.1668], ["Si", 0.5, 0.8333, 0.1668], ["Si", 0.5, 0.3333, 0.1668], ["Si", 0.6667, 0.6667, 0.1668], ["Si", 0.8333, 0.0, 0.1668], ["Si", 0.6667, 0.1667, 0.1668], ["Si", 0.8333, 0.5, 0.1668], ["Si", 0.0, 0.8333, 0.1668], ["Si", 0.0, 0.3333, 0.1668], ["C", 1.0, 0.5, 0.1805], ["C", 0.1667, 0.8333, 0.1805], ["C", 0.0, 0.0, 0.1805], ["C", 0.1667, 0.3333, 0.1805], ["C", 0.3333, 0.6667, 0.1805], ["C", 0.3333, 0.1667, 0.1805], ["C", 0.5, 0.5, 0.1805], ["C", 0.6667, 0.8333, 0.1805], ["C", 0.5, 1.0, 0.1805], ["C", 0.6667, 0.3333, 0.1805], ["C", 0.8333, 0.6667, 0.1805], ["C", 0.8333, 0.1667, 0.1805], ["Si", 1.0, 0.5, 0.2224], ["Si", 0.1667, 0.8333, 0.2224], ["Si", 0.0, 0.0, 0.2224], ["Si", 0.1667, 0.3333, 0.2224], ["Si", 0.3333, 0.6667, 0.2224], ["Si", 0.3333, 0.1667, 0.2224], ["Si", 0.5, 0.5, 0.2224], ["Si", 0.6667, 0.8333, 0.2224], ["Si", 0.5, 1.0, 0.2224], ["Si", 0.6667, 0.3333, 0.2224], ["Si", 0.8333, 0.6667, 0.2224], ["Si", 0.8333, 0.1667, 0.2224], ["C", 0.1667, 0.6667, 0.2363], ["C", 0.3333, 0.0, 0.2363], ["C", 0.1667, 0.1667, 0.2363], ["C", 0.3333, 0.5, 0.2363], ["C", 0.5, 0.8333, 0.2363], ["C", 0.5, 0.3333, 0.2363], ["C", 0.6667, 0.6667, 0.2363], ["C", 0.8333, 0.0, 0.2363], ["C", 0.6667, 0.1667, 0.2363], ["C", 0.8333, 0.5, 0.2363], ["C", 0.0, 0.8333, 0.2363], ["C", 0.0, 0.3333, 0.2363], ["H", 0.1667, 0.6667, 0.2599], ["H", 0.3333, 0.0, 0.2599], ["H", 0.1667, 0.1667, 0.2599], ["H", 0.3333, 0.5, 0.2599], ["H", 0.5, 0.8333, 0.2599], ["H", 0.5, 0.3333, 0.2599], ["H", 0.6667, 0.6667, 0.2599], ["H", 0.8333, 0.0, 0.2599], ["H", 0.6667, 0.1667, 0.2599], ["H", 0.8333, 0.5, 0.2599], ["H", 0.0, 0.8333, 0.2599], ["H", 0.0, 0.3333, 0.2599], ["O", 0.0246, 0.847, 0.8993], ["Ga", 0.0969, 0.4237, 0.7987], ["O", 0.7556, 0.1907, 0.8684], ["Ga", 0.504, 0.8455, 0.9476], ["O", 0.8087, 0.3263, 0.6984], ["O", 0.5138, 0.4969, 0.9642], ["O", 0.3904, 0.0651, 0.697], ["Ga", 0.2093, 0.5984, 0.8626], ["O", 0.0808, 0.1147, 0.8318], ["O", 0.7565, 0.7928, 0.6967], ["La", 0.3318, 0.1915, 0.8539], ["O", 0.1196, 0.5779, 0.7742], ["O", 0.2642, 0.4206, 0.791], ["O", 0.6587, 0.8326, 0.9652], ["O", 0.0762, 0.4388, 0.8398], ["O", 0.6922, 0.0039, 0.7349], ["O", 0.4216, 0.4735, 0.8645], ["La", 0.4783, 0.5959, 0.8155], ["O", 0.5024, 0.5013, 0.6382], ["La", 0.2608, 0.8057, 0.6773], ["Ga", 0.5091, 0.3502, 0.6564], ["Ga", 0.6001, 0.5029, 0.8768], ["O", 0.9948, 0.9992, 0.6406], ["O", 0.363, 0.7312, 0.8407], ["O", 0.6656, 0.3394, 0.6425], ["La", 0.0411, 0.7807, 0.746], ["O", 0.9448, 0.3161, 0.9122], ["La", 0.8527, 0.554, 0.6825], ["La", 0.8442, 0.3327, 0.7482], ["O", 0.59, 0.9011, 0.9121], ["Ga", 0.838, 0.8541, 0.6594], ["Ga", 0.6815, 0.5071, 0.9436], ["O", 0.1782, 0.3277, 0.6428], ["O", 0.0923, 0.6056, 0.71], ["O", 0.7973, 0.4747, 0.9149], ["La", 0.0419, 0.6325, 0.9249], ["Ga", 0.4785, 0.822, 0.7366], ["O", 0.9176, 0.9543, 0.7573], ["O", 0.0032, 0.4836, 0.9657], ["O", 0.8278, 0.1677, 0.9647], ["O", 0.3295, 0.8671, 0.7425], ["O", 0.6719, 0.8383, 0.6411], ["La", 0.826, 0.4309, 0.852], ["O", 0.7426, 0.3862, 0.8008], ["O", 0.4953, 0.7976, 0.7778], ["O", 0.665, 0.3409, 0.964], ["La", 0.307, 0.8491, 0.7982], ["O", 0.9961, 0.5127, 0.6445], ["O", 0.3424, 0.9953, 0.8928], ["La", 0.2094, 0.044, 0.9311], ["La", 0.025, 0.3362, 0.677], ["O", 0.8291, 0.1731, 0.6431], ["Ga", 0.366, 0.0711, 0.7379], ["O", 0.5048, 0.0048, 0.9636], ["O", 0.5665, 0.4458, 0.6918], ["O", 0.6922, 0.8463, 0.8263], ["La", 0.8094, 0.8551, 0.9234], ["La", 0.9208, 0.8512, 0.839], ["La", 0.501, 0.6532, 0.6758], ["O", 0.3507, 0.1888, 0.9657], ["Ga", 0.1774, 0.8596, 0.8741], ["O", 0.4941, 0.849, 0.6953], ["La", 0.6816, 0.2163, 0.9189], ["O", 0.9356, 0.2451, 0.7898], ["O", 0.4179, 0.2727, 0.807], ["O", 0.9942, 0.9953, 0.9622], ["O", 0.747, 0.6036, 0.8509], ["La", 0.0013, 0.2097, 0.8702], ["La", 0.5983, 0.9425, 0.8621], ["O", 0.2264, 0.9953, 0.7709], ["O", 0.8384, 0.9669, 0.8785], ["O", 0.0729, 0.6584, 0.8697], ["O", 0.0537, 0.8488, 0.6982], ["Ga", 0.1863, 0.5441, 0.7369], ["O", 0.3803, 0.6057, 0.7282], ["O", 0.3514, 0.1875, 0.6412], ["O", 0.5479, 0.2164, 0.754], ["O", 0.1624, 0.863, 0.6403], ["O", 0.4804, 0.9882, 0.6409], ["O", 0.1656, 0.3356, 0.9637], ["O", 0.8288, 0.6854, 0.6419], ["La", 0.6326, 0.0956, 0.6787], ["O", 0.9584, 0.0945, 0.6946], ["O", 0.8136, 0.5413, 0.7436], ["O", 0.0661, 0.3491, 0.7318], ["Ga", 0.8377, 0.9615, 0.7211], ["O", 0.6147, 0.5723, 0.7799], ["La", 0.7305, 0.9935, 0.7866], ["La", 0.1443, 0.1668, 0.7773], ["Ga", 0.9961, 0.3168, 0.9496], ["O", 0.1612, 0.8279, 0.9624], ["O", 0.2872, 0.2076, 0.732], ["Ga", 0.7792, 0.5643, 0.7841], ["O", 0.2329, 0.5747, 0.9018], ["O", 0.5764, 0.3171, 0.877], ["O", 0.349, 0.6759, 0.9624], ["O", 0.3338, 0.6665, 0.643], ["O", 0.1958, 0.931, 0.8372], ["O", 0.5444, 0.059, 0.811], ["O", 0.6208, 0.5934, 0.9132], ["Ga", 0.5519, 0.2243, 0.7954], ["La", 0.1743, 0.0848, 0.6809], ["O", 0.8333, 0.6671, 0.963], ["La", 0.3473, 0.4629, 0.9211], ["La", 0.4927, 0.4246, 0.7403], ["O", 0.9419, 0.7197, 0.7978], ["O", 0.2063, 0.2257, 0.8989]]}, "structure_after_r2scan": {"lattice_angstrom": [[9.228, 5.328, 0.0], [-9.228, 5.328, 0.0], [0.0, 0.0, 45.294]], "sites_fractional": [["Si", 0.0004, 0.5039, 0.6079], ["Si", 0.1659, 0.8394, 0.6053], ["Si", 0.0, 0.0001, 0.6036], ["Si", 0.1693, 0.333, 0.6065], ["Si", 0.333, 0.6659, 0.6061], ["Si", 0.3342, 0.1673, 0.6037], ["Si", 0.4996, 0.5007, 0.6018], ["Si", 0.6659, 0.8357, 0.6047], ["Si", 0.4952, 0.9975, 0.6048], ["Si", 0.6686, 0.3339, 0.6047], ["Si", 0.8325, 0.6716, 0.6056], ["Si", 0.8315, 0.1669, 0.6062], ["C", 0.1666, 0.6692, 0.5929], ["C", 0.3326, 0.0016, 0.5904], ["C", 0.1673, 0.1672, 0.5912], ["C", 0.3317, 0.4999, 0.5909], ["C", 0.4988, 0.8326, 0.5914], ["C", 0.5016, 0.3334, 0.5903], ["C", 0.6667, 0.6694, 0.5907], ["C", 0.833, 0.0017, 0.5913], ["C", 0.6654, 0.1662, 0.5917], ["C", 0.8342, 0.5032, 0.5926], ["C", 0.9983, 0.8334, 0.5905], ["C", 0.0008, 0.3356, 0.5933], ["Si", 0.1664, 0.6668, 0.5504], ["Si", 0.333, 0.0001, 0.5492], ["Si", 0.1667, 0.1667, 0.5495], ["Si", 0.3322, 0.5, 0.5494], ["Si", 0.4997, 0.8328, 0.5497], ["Si", 0.5003, 0.3327, 0.5489], ["Si", 0.6671, 0.6677, 0.5492], ["Si", 0.833, 0.0004, 0.5496], ["Si", 0.6664, 0.1665, 0.5498], ["Si", 0.8339, 0.5008, 0.5501], ["Si", 0.9995, 0.8328, 0.5493], ["Si", 0.0003, 0.334, 0.5506], ["C", 0.1667, 0.5, 0.5357], ["C", 0.3333, 0.8333, 0.5357], ["C", 0.1667, 1.0, 0.5357], ["C", 0.3333, 0.3333, 0.5357], ["C", 0.5, 0.6667, 0.5357], ["C", 0.5, 0.1667, 0.5357], ["C", 0.6667, 0.5, 0.5357], ["C", 0.8333, 0.8333, 0.5357], ["C", 0.6667, 1.0, 0.5357], ["C", 0.8333, 0.3333, 0.5357], ["C", 0.0, 0.6667, 0.5357], ["C", 0.0, 0.1667, 0.5357], ["Si", 0.1667, 0.5, 0.4938], ["Si", 0.3333, 0.8333, 0.4938], ["Si", 0.1667, 1.0, 0.4938], ["Si", 0.3333, 0.3333, 0.4938], ["Si", 0.5, 0.6667, 0.4938], ["Si", 0.5, 0.1667, 0.4938], ["Si", 0.6667, 0.5, 0.4938], ["Si", 0.8333, 0.8333, 0.4938], ["Si", 0.6667, 1.0, 0.4938], ["Si", 0.8333, 0.3333, 0.4938], ["Si", 0.0, 0.6667, 0.4938], ["Si", 0.0, 0.1667, 0.4938], ["C", 0.1667, 0.6667, 0.4799], ["C", 0.3333, 0.0, 0.4799], ["C", 0.1667, 0.1667, 0.4799], ["C", 0.3333, 0.5, 0.4799], ["C", 0.5, 0.8333, 0.4799], ["C", 0.5, 0.3333, 0.4799], ["C", 0.6667, 0.6667, 0.4799], ["C", 0.8333, 0.0, 0.4799], ["C", 0.6667, 0.1667, 0.4799], ["C", 0.8333, 0.5, 0.4799], ["C", 0.0, 0.8333, 0.4799], ["C", 0.0, 0.3333, 0.4799], ["Si", 0.1667, 0.6667, 0.4382], ["Si", 0.3333, 0.0, 0.4382], ["Si", 0.1667, 0.1667, 0.4382], ["Si", 0.3333, 0.5, 0.4382], ["Si", 0.5, 0.8333, 0.4382], ["Si", 0.5, 0.3333, 0.4382], ["Si", 0.6667, 0.6667, 0.4382], ["Si", 0.8333, 0.0, 0.4382], ["Si", 0.6667, 0.1667, 0.4382], ["Si", 0.8333, 0.5, 0.4382], ["Si", 0.0, 0.8333, 0.4382], ["Si", 0.0, 0.3333, 0.4382], ["C", 1.0, 0.5, 0.4245], ["C", 0.1667, 0.8333, 0.4245], ["C", 0.0, 0.0, 0.4245], ["C", 0.1667, 0.3333, 0.4245], ["C", 0.3333, 0.6667, 0.4245], ["C", 0.3333, 0.1667, 0.4245], ["C", 0.5, 0.5, 0.4245], ["C", 0.6667, 0.8333, 0.4245], ["C", 0.5, 1.0, 0.4245], ["C", 0.6667, 0.3333, 0.4245], ["C", 0.8333, 0.6667, 0.4245], ["C", 0.8333, 0.1667, 0.4245], ["Si", 1.0, 0.5, 0.3827], ["Si", 0.1667, 0.8333, 0.3827], ["Si", 0.0, 0.0, 0.3827], ["Si", 0.1667, 0.3333, 0.3827], ["Si", 0.3333, 0.6667, 0.3827], ["Si", 0.3333, 0.1667, 0.3827], ["Si", 0.5, 0.5, 0.3827], ["Si", 0.6667, 0.8333, 0.3827], ["Si", 0.5, 1.0, 0.3827], ["Si", 0.6667, 0.3333, 0.3827], ["Si", 0.8333, 0.6667, 0.3827], ["Si", 0.8333, 0.1667, 0.3827], ["C", 0.1667, 0.6667, 0.3687], ["C", 0.3333, 0.0, 0.3687], ["C", 0.1667, 0.1667, 0.3687], ["C", 0.3333, 0.5, 0.3687], ["C", 0.5, 0.8333, 0.3687], ["C", 0.5, 0.3333, 0.3687], ["C", 0.6667, 0.6667, 0.3687], ["C", 0.8333, 0.0, 0.3687], ["C", 0.6667, 0.1667, 0.3687], ["C", 0.8333, 0.5, 0.3687], ["C", 0.0, 0.8333, 0.3687], ["C", 0.0, 0.3333, 0.3687], ["H", 0.1667, 0.6667, 0.3451], ["H", 0.3333, 0.0, 0.3451], ["H", 0.1667, 0.1667, 0.3451], ["H", 0.3333, 0.5, 0.3451], ["H", 0.5, 0.8333, 0.3451], ["H", 0.5, 0.3333, 0.3451], ["H", 0.6667, 0.6667, 0.3451], ["H", 0.8333, 0.0, 0.3451], ["H", 0.6667, 0.1667, 0.3451], ["H", 0.8333, 0.5, 0.3451], ["H", 0.0, 0.8333, 0.3451], ["H", 0.0, 0.3333, 0.3451], ["Si", 0.9996, 0.4956, 0.0016], ["Si", 0.1652, 0.8297, 0.9983], ["Si", 0.999, 0.9977, 0.9981], ["Si", 0.1681, 0.331, 0.0006], ["Si", 0.3344, 0.6653, 0.9991], ["Si", 0.3368, 0.1708, 0.0001], ["Si", 0.503, 0.4979, 1.0], ["Si", 0.6657, 0.831, 0.0013], ["Si", 0.4987, 0.0014, 0.9999], ["Si", 0.6651, 0.3319, 0.0002], ["Si", 0.8349, 0.6669, 0.9996], ["Si", 0.8283, 0.1612, 0.001], ["C", 0.1674, 0.6647, 0.0132], ["C", 0.3315, 0.9989, 0.0129], ["C", 0.1657, 0.1644, 0.0133], ["C", 0.3349, 0.4992, 0.0129], ["C", 0.4987, 0.8331, 0.0138], ["C", 0.5019, 0.3337, 0.0149], ["C", 0.6681, 0.6656, 0.0139], ["C", 0.8334, 0.9977, 0.0137], ["C", 0.6649, 0.1658, 0.014], ["C", 0.8336, 0.4993, 0.0136], ["C", 0.0005, 0.8326, 0.0129], ["C", 0.9991, 0.3286, 0.0144], ["Si", 0.1672, 0.6668, 0.0553], ["Si", 0.3327, 0.9996, 0.055], ["Si", 0.166, 0.1658, 0.0552], ["Si", 0.3337, 0.4999, 0.0553], ["Si", 0.4993, 0.8332, 0.0555], ["Si", 0.5004, 0.3334, 0.0559], ["Si", 0.6671, 0.6663, 0.0556], ["Si", 0.8338, 0.9996, 0.0555], ["Si", 0.6659, 0.1665, 0.0557], ["Si", 0.8331, 0.5001, 0.0555], ["Si", 0.0001, 0.8334, 0.055], ["Si", 0.9998, 0.3321, 0.0559], ["C", 0.1667, 0.5, 0.0694], ["C", 0.3333, 0.8333, 0.0694], ["C", 0.1667, 1.0, 0.0694], ["C", 0.3333, 0.3333, 0.0694], ["C", 0.5, 0.6667, 0.0694], ["C", 0.5, 0.1667, 0.0694], ["C", 0.6667, 0.5, 0.0694], ["C", 0.8333, 0.8333, 0.0694], ["C", 0.6667, 1.0, 0.0694], ["C", 0.8333, 0.3333, 0.0694], ["C", 0.0, 0.6667, 0.0694], ["C", 0.0, 0.1667, 0.0694], ["Si", 0.1667, 0.5, 0.1112], ["Si", 0.3333, 0.8333, 0.1112], ["Si", 0.1667, 1.0, 0.1112], ["Si", 0.3333, 0.3333, 0.1112], ["Si", 0.5, 0.6667, 0.1112], ["Si", 0.5, 0.1667, 0.1112], ["Si", 0.6667, 0.5, 0.1112], ["Si", 0.8333, 0.8333, 0.1112], ["Si", 0.6667, 1.0, 0.1112], ["Si", 0.8333, 0.3333, 0.1112], ["Si", 0.0, 0.6667, 0.1112], ["Si", 0.0, 0.1667, 0.1112], ["C", 0.1667, 0.6667, 0.1251], ["C", 0.3333, 0.0, 0.1251], ["C", 0.1667, 0.1667, 0.1251], ["C", 0.3333, 0.5, 0.1251], ["C", 0.5, 0.8333, 0.1251], ["C", 0.5, 0.3333, 0.1251], ["C", 0.6667, 0.6667, 0.1251], ["C", 0.8333, 0.0, 0.1251], ["C", 0.6667, 0.1667, 0.1251], ["C", 0.8333, 0.5, 0.1251], ["C", 0.0, 0.8333, 0.1251], ["C", 0.0, 0.3333, 0.1251], ["Si", 0.1667, 0.6667, 0.1668], ["Si", 0.3333, 0.0, 0.1668], ["Si", 0.1667, 0.1667, 0.1668], ["Si", 0.3333, 0.5, 0.1668], ["Si", 0.5, 0.8333, 0.1668], ["Si", 0.5, 0.3333, 0.1668], ["Si", 0.6667, 0.6667, 0.1668], ["Si", 0.8333, 0.0, 0.1668], ["Si", 0.6667, 0.1667, 0.1668], ["Si", 0.8333, 0.5, 0.1668], ["Si", 0.0, 0.8333, 0.1668], ["Si", 0.0, 0.3333, 0.1668], ["C", 1.0, 0.5, 0.1805], ["C", 0.1667, 0.8333, 0.1805], ["C", 0.0, 0.0, 0.1805], ["C", 0.1667, 0.3333, 0.1805], ["C", 0.3333, 0.6667, 0.1805], ["C", 0.3333, 0.1667, 0.1805], ["C", 0.5, 0.5, 0.1805], ["C", 0.6667, 0.8333, 0.1805], ["C", 0.5, 1.0, 0.1805], ["C", 0.6667, 0.3333, 0.1805], ["C", 0.8333, 0.6667, 0.1805], ["C", 0.8333, 0.1667, 0.1805], ["Si", 1.0, 0.5, 0.2224], ["Si", 0.1667, 0.8333, 0.2224], ["Si", 0.0, 0.0, 0.2224], ["Si", 0.1667, 0.3333, 0.2224], ["Si", 0.3333, 0.6667, 0.2224], ["Si", 0.3333, 0.1667, 0.2224], ["Si", 0.5, 0.5, 0.2224], ["Si", 0.6667, 0.8333, 0.2224], ["Si", 0.5, 1.0, 0.2224], ["Si", 0.6667, 0.3333, 0.2224], ["Si", 0.8333, 0.6667, 0.2224], ["Si", 0.8333, 0.1667, 0.2224], ["C", 0.1667, 0.6667, 0.2363], ["C", 0.3333, 0.0, 0.2363], ["C", 0.1667, 0.1667, 0.2363], ["C", 0.3333, 0.5, 0.2363], ["C", 0.5, 0.8333, 0.2363], ["C", 0.5, 0.3333, 0.2363], ["C", 0.6667, 0.6667, 0.2363], ["C", 0.8333, 0.0, 0.2363], ["C", 0.6667, 0.1667, 0.2363], ["C", 0.8333, 0.5, 0.2363], ["C", 0.0, 0.8333, 0.2363], ["C", 0.0, 0.3333, 0.2363], ["H", 0.1667, 0.6667, 0.2599], ["H", 0.3333, 0.0, 0.2599], ["H", 0.1667, 0.1667, 0.2599], ["H", 0.3333, 0.5, 0.2599], ["H", 0.5, 0.8333, 0.2599], ["H", 0.5, 0.3333, 0.2599], ["H", 0.6667, 0.6667, 0.2599], ["H", 0.8333, 0.0, 0.2599], ["H", 0.6667, 0.1667, 0.2599], ["H", 0.8333, 0.5, 0.2599], ["H", 0.0, 0.8333, 0.2599], ["H", 0.0, 0.3333, 0.2599], ["O", 0.0246, 0.8331, 0.899], ["Ga", 0.0905, 0.3986, 0.7983], ["O", 0.7528, 0.1744, 0.8674], ["Ga", 0.5019, 0.8414, 0.9478], ["O", 0.7978, 0.3071, 0.6979], ["O", 0.5147, 0.4956, 0.9639], ["O", 0.3818, 0.0398, 0.6968], ["Ga", 0.2055, 0.5795, 0.8626], ["O", 0.0725, 0.0942, 0.8319], ["O", 0.744, 0.7564, 0.6972], ["La", 0.3304, 0.1758, 0.8545], ["O", 0.1067, 0.5454, 0.7724], ["O", 0.2584, 0.3974, 0.79], ["O", 0.657, 0.8295, 0.9651], ["O", 0.0734, 0.4204, 0.8393], ["O", 0.6806, 0.9679, 0.7355], ["O", 0.42, 0.4543, 0.8638], ["La", 0.4733, 0.5768, 0.8155], ["O", 0.5017, 0.4919, 0.6378], ["La", 0.2515, 0.7784, 0.6767], ["Ga", 0.5047, 0.3381, 0.6558], ["Ga", 0.5982, 0.4862, 0.8772], ["O", 0.9989, 0.9953, 0.6399], ["O", 0.3594, 0.712, 0.8408], ["O", 0.6649, 0.3365, 0.6419], ["La", 0.0416, 0.7535, 0.7465], ["O", 0.9416, 0.3034, 0.912], ["La", 0.8424, 0.5454, 0.6819], ["La", 0.8412, 0.317, 0.7472], ["O", 0.5903, 0.9009, 0.9126], ["Ga", 0.8385, 0.8657, 0.6618], ["Ga", 0.6813, 0.5003, 0.9435], ["O", 0.1772, 0.3273, 0.6426], ["O", 0.0873, 0.5773, 0.7092], ["O", 0.7976, 0.4679, 0.9145], ["La", 0.0398, 0.6229, 0.9247], ["Ga", 0.4698, 0.7953, 0.737], ["O", 0.9154, 0.9329, 0.7571], ["O", 0.9994, 0.4774, 0.9654], ["O", 0.8252, 0.1628, 0.9645], ["O", 0.3225, 0.842, 0.7427], ["O", 0.6707, 0.8364, 0.6417], ["La", 0.8239, 0.4128, 0.852], ["O", 0.7377, 0.3654, 0.8009], ["O", 0.4859, 0.771, 0.7782], ["O", 0.6624, 0.3346, 0.9638], ["La", 0.3066, 0.832, 0.7989], ["O", 0.9961, 0.5086, 0.6446], ["O", 0.3411, 0.9808, 0.8924], ["La", 0.21, 0.0297, 0.9315], ["La", 0.012, 0.3184, 0.6753], ["O", 0.8226, 0.1639, 0.6423], ["Ga", 0.3616, 0.0482, 0.7379], ["O", 0.5036, 0.0026, 0.9631], ["O", 0.5558, 0.4261, 0.6917], ["O", 0.6888, 0.8249, 0.8263], ["La", 0.8075, 0.8455, 0.9247], ["La", 0.9164, 0.8306, 0.8399], ["La", 0.5003, 0.6372, 0.6757], ["O", 0.3465, 0.1886, 0.9647], ["Ga", 0.1767, 0.8441, 0.8739], ["O", 0.4829, 0.8259, 0.6956], ["La", 0.6784, 0.2032, 0.9197], ["O", 0.9295, 0.222, 0.7887], ["O", 0.4108, 0.2449, 0.807], ["O", 0.9944, 0.9918, 0.9617], ["O", 0.7404, 0.5803, 0.8499], ["La", 0.9991, 0.1929, 0.8706], ["La", 0.5969, 0.9262, 0.8622], ["O", 0.2241, 0.9731, 0.7708], ["O", 0.8351, 0.9493, 0.8789], ["O", 0.0715, 0.6428, 0.869], ["O", 0.0481, 0.823, 0.6987], ["Ga", 0.1794, 0.5121, 0.736], ["O", 0.3746, 0.5784, 0.7276], ["O", 0.3453, 0.1793, 0.6408], ["O", 0.5452, 0.191, 0.7538], ["O", 0.1654, 0.8594, 0.6408], ["O", 0.4795, 0.985, 0.6403], ["O", 0.164, 0.3335, 0.9635], ["O", 0.8286, 0.6871, 0.6423], ["La", 0.6248, 0.072, 0.6786], ["O", 0.9191, 0.0374, 0.6901], ["O", 0.8096, 0.5235, 0.7436], ["O", 0.058, 0.318, 0.7288], ["Ga", 0.823, 0.9227, 0.7221], ["O", 0.6088, 0.5512, 0.7799], ["La", 0.7256, 0.9719, 0.7867], ["La", 0.1389, 0.1396, 0.7783], ["Ga", 0.9934, 0.3106, 0.9496], ["O", 0.159, 0.8205, 0.9621], ["O", 0.281, 0.1833, 0.7318], ["Ga", 0.7733, 0.544, 0.7844], ["O", 0.231, 0.5582, 0.9016], ["O", 0.5716, 0.2992, 0.8787], ["O", 0.3469, 0.6724, 0.9621], ["O", 0.3365, 0.66, 0.6423], ["O", 0.1942, 0.9148, 0.8371], ["O", 0.5415, 0.0364, 0.8106], ["O", 0.619, 0.5835, 0.9125], ["Ga", 0.5488, 0.2026, 0.7953], ["La", 0.172, 0.059, 0.6802], ["O", 0.8318, 0.6628, 0.9625], ["La", 0.3443, 0.4476, 0.922], ["La", 0.4828, 0.4039, 0.7402], ["O", 0.9371, 0.6983, 0.7982], ["O", 0.2043, 0.21, 0.8988]]}, "definitions": "The barrier for holes is the channel's valence edge less the insulator's, and that for electrons is the insulator's conduction edge less the channel's. By our own rule, the glass's valence edge passes over one filled level for every 20 anions, which in oxides usually puts it 0.2 to 0.7 eV under the highest, and with nitrogen can put it further. Its conduction edge passes over up to as many empty levels that are spread over fewer than ten atoms.", "run_times": ["r²SCAN and HSE06 on the channel's crystal (8 atoms): 8 s on 16 vCPUs (Intel Xeon).", "melt, quench and vibrations of the glass with PET-MAD, 6 runs (100 atoms): 925 to 2,149 s each on 4 vCPUs (AMD EPYC, Intel Xeon).", "r²SCAN relaxation of the glass in the DFT code, 6 runs (100 atoms): 144 to 600 s each on 16 vCPUs (AMD EPYC).", "levels of the glass in the DFT code, once with HSE06 and twice with dielectric-dependent PBE0, 6 runs (100 atoms): 343 to 1,923 s each on 16 vCPUs (AMD EPYC, Intel Xeon).", "melt and quench of the insulator on the channel with PET-MAD, 10 runs (275 atoms): 836 to 1,544 s each on 16 vCPUs (AMD EPYC, Intel Xeon).", "r²SCAN relaxation of the stack in the DFT code, 10 runs (371 atoms): 251 to 523 s each on 16 vCPUs (AMD EPYC, Intel Xeon)."]}